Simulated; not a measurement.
{"formula": "Bi2OS2", "space_group": "P4/nmm", "property": "barrier to an ion's migration", "of": {"ion": "O", "charge": -2, "mechanism": "vacancy", "path": "the easiest"}, "method": {"name": "HSE06 in a supercell, on paths from nudged elastic bands in the learned potential PET-MAD", "program": "The DFT code, with UPET 0.3.1 and ASE 3.30 for the paths", "known_error": "In our tests on 21 barriers of charged defects in insulators, nearly all of them vacancies, HSE06 missed the measured one by 0.16 eV on average and was too low in 17, where r²SCAN missed by 0.13 eV."}, "notes": ["The barrier is the least energy, above the lowest form of one isolated vacancy, at which the hops that were found join into an endless path. The energy to make the vacancy, its binding to other defects, and zero-point motion are left out.", "The potential's own values and the size corrections come from structures that the learned potential PET-MAD relaxed and DFT didn't. The potential was trained on r²SCAN, and has no notion of charge.", "Each energy has its own size correction, for the strain between the defect and its periodic copies, which the potential finds in a cell of 320 atoms. By a sum over point charges, the charge's interaction with its copies makes the barrier too high by about 0.4 eV divided by the static permittivity, which wasn't calculated.", "HSE06 samples the supercell's whole zone with one special k-point.", "Fixed settings of the search for hops, unless a run says otherwise: BFGS relaxes the defect's forms to 0.015 eV/Å or for 150 steps, whichever comes first. A band starts with 5 to 9 images between its ends, and has springs of 1 eV/Å² and the improved tangent. FIRE moves it to 0.3 eV/Å or for 25 steps, and then, with its top image climbing and looser limits for the others, to 0.04 eV/Å or for 80 steps. A band that passes a resting place is split there. A top image that hasn't settled is then moved on its own, by BFGS. A hop is given up if its ends relax to other places, if over 0.12 eV/Å is left on its top image, or if an atom jumps over 2.2 Å between images. In a larger cell BFGS relaxes each form and saddle to 0.01 eV/Å or for 110 steps, with a saddle kept from moving along its band. Any band still running 120 minutes into the search is stopped, and so is any relaxation at 180 minutes.", "Fixed settings of DFT's correction of a hop: it takes up to 10 quasi-Newton steps, which start from the potential's force constants and move no atom over 0.2 Å. They end once the next is predicted to change the energy by under 0.02 eV, or 0.06 after the last that is allowed, and that change is added. A saddle whose first forces reach 0.15 eV/Å (rms) is also tested by a step off it, if any step is left. HSE06 takes its own such steps after the semilocal functional's, from that one's geometry and force constants wherever it has settled the cell.", "The values leave out spin–orbit coupling.", "The remaining notes are on the crystal's structure and ground state.", "The ground state's two gaps alone don't show whether spin–orbit coupling has inverted the bands.", "Without spin–orbit coupling, the gap in r²SCAN+rVV10 of a compound of Pb, Bi or Po can be far wider than the real one, as it is in PbTe and Bi₂Te₃.", "With spin–orbit coupling a gap in r²SCAN+rVV10 is usually too narrow, unless the bands are inverted, so it needn't be nearer the real one than the gap without."], "caution": "Some of these results are doubtful; see the notes after them.", "structure": {"origin_choice": 2, "cell": {"a": 3.948, "c": 13.912}, "sites": [["Bi", "2c", 0.25, 0.25, 0.0898], ["Bi", "2c", 0.25, 0.25, 0.6331], ["O", "2a", 0.75, 0.25, 0], ["S", "2c", 0.25, 0.25, 0.3924], ["S", "2c", 0.25, 0.25, 0.813]], "relaxed_in": "r²SCAN+rVV10", "starting_structure": "a calculated one from the Materials Project"}, "values": {"barrier_eV": 0.46, "path_crosses_the_crystal": "in the ab plane", "hops_calculated_in_DFT": [{"between": "two O sites", "length_Å": 2.79, "direction": "along ⟨110⟩", "saddle_above_the_lowest_form_eV": 0.46}], "neighbours_of_the_moving_ion": {"at_the_limiting_saddle": "2 Bi at 2.08 Å and 2 S at 2.99 Å", "nearest_other_atom_there": "O at 3.10 Å", "nearest_Bi_there_had_they_not_moved": "1.87 Å", "nearest_Bi_when_it_is_on_its_lattice_site": "4 at 2.34 Å"}, "size_correction_in_the_barrier_eV": -0.07, "by_the_learned_potential_alone": {"barrier_eV": 0.53, "energies_along_the_limiting_hop_without_size_correction_eV": [0.0, 0.23, 0.5, 0.6, 0.49, 0.22, 0.01], "limiting_hop_bows_by_Å": 0.0}}, "ground_state": {"method": "r²SCAN+rVV10", "program": "dft", "energy_above_hull_meV_per_atom": 0, "magnetic_order": "none"}, "notes_on_the_results": {"notes": ["The supercell has 80 atoms and repeats every 11.2 Å, with the crystal's lattice held. The vacancy is made by removing O²⁻, against a uniform background charge, so no polaron goes with it. The lattice is r²SCAN+rVV10's, and HSE06's own could give another barrier. Nothing is added to HSE06 for the dispersion forces that the ground state's method has. The potential has no notion of charge, so its own energies may be those of another charge.", "For comparison, r²SCAN+rVV10 by the DFT code puts the limiting saddle 0.52 eV above the same form of the vacancy, with the same correction for the cell's size, where HSE06 has 0.46.", "On the vacancy as r²SCAN+rVV10 had relaxed it, HSE06 found forces of 0.12 eV/Å (rms), and took 1 step, which moved atoms by up to 0.03 Å. On the saddle as r²SCAN+rVV10 had relaxed it, HSE06 found forces of 0.12 eV/Å (rms), and took 1 step, which moved atoms by up to 0.04 Å.", "In the supercell the potential has 0.60 eV for the saddle that limits its own easiest path, and on the same structures, with no atom moved, a second potential, PET-OMat, has 0.65 eV.", "The search follows a limited number of forms and hops, and can miss a lower path. Of 2 candidate hops, 1 was followed to a saddle."]}, "run_times": {"this_property": ["HSE06 single point, 5 runs: from 11 s (10 atoms, 36 k-points) to 1.9 min (79 atoms, 1 k-point, charged cell) on 16 vCPUs (AMD EPYC), summing to 7.1 min.", "r²SCAN+rVV10 single point (10 atoms, 36 k-points): 4 s on 4 vCPUs (AMD EPYC).", "r²SCAN+rVV10 single point, 4 runs (79 atoms, 1 k-point, charged cell): 9 to 16 s each on 16 vCPUs (AMD EPYC), summing to 51 s.", "The learned potential PET-MAD, relaxations and nudged elastic bands for a vacancy's hops (79 atoms, at least 1 path, minima and saddles relaxed again with 319 atoms): 94 s on 16 vCPUs (AMD EPYC).", "The learned potential PET-MAD, finite-difference Hessian to precondition DFT's steps, 2 runs (79 atoms): 66 to 68 s each on 4 vCPUs (AMD EPYC).", "Together these used 2.7 vCPU-hours."]}}